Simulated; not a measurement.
{"formula": "HgCdS2", "space_group": "P-4m2", "property": "phonon spectrum", "method": {"name": "harmonic phonons by finite displacements in r²SCAN+rVV10", "program": "The DFT code for the forces and phonopy 4.13 for the interpolation, with our own scripts for the force constants and sums", "known_error": "In our tests of r²SCAN on insulators without moments, the highest optical frequency at Γ, without any longitudinal shift, was typically 1.3% from the measured one (91 crystals) and the entropy at 298 K 1.2% (62), with nine in ten within about 6 and 4%, but one soft polar mode was 30% too low."}, "notes": ["The force constants are from frozen waves at 7 distinct wavevectors, on a superlattice that is at least 11 Å across.", "The LO–TO splitting is from Born charges and ε∞ found by perturbation theory with r²SCAN.", "The sums over the modes are given whether or not the crystal survives to each temperature, and leave out anharmonicity and thermal expansion.", "An instability between the calculated wavevectors could be missed, as could a weak one to a uniform strain.", "The Debye temperature is that of a Debye spectrum with the same mean frequency, and can lie far from the usual one, which rests on the sound waves.", "The dispersion's lines are in the reciprocal axes of the conventional cell, and run from Γ up to the wave that doubles the primitive cell. A point with * is interpolated, which is least sure for the lowest branches, and can make a real mode imaginary. At ζ = 0 the longitudinal modes have their shift for that direction.", "The values leave out spin–orbit coupling.", "The remaining notes are on the crystal's structure and ground state.", "Without spin–orbit coupling, a narrow gap in r²SCAN+rVV10 of a compound of Sb, Te, Hg or Tl can be too wide as well as too narrow."], "structure": {"cell": {"a": 4.16, "c": 5.85}, "sites": [["Hg", "1a", 0, 0, 0], ["Cd", "1c", 0.5, 0.5, 0.5], ["S", "2g", 0, 0.5, 0.2533]], "relaxed_in": "r²SCAN+rVV10", "starting_structure": "a calculated one from the Open Quantum Materials Database"}, "values": {"has_imaginary_modes": false, "highest_frequency_cm-1": 300, "optical_frequencies_at_gamma_cm-1": [28, 28, 119, 201, 201, 207, 273, 273, 284], "frequencies_at_zone_boundary_cm-1": {"M": [13, 31, 31, 48, 127, 127, 257, 268, 268, 278, 281, 289], "R": [19, 23, 31, 36, 106, 121, 219, 229, 244, 256, 294, 300], "X": [22, 40, 42, 52, 99, 114, 223, 257, 263, 264, 281, 296], "Z": [23, 23, 43, 43, 74, 102, 224, 224, 261, 261, 270, 286], "A": [24, 48, 48, 57, 119, 119, 268, 273, 273, 278, 279, 292]}, "dispersion_cm-1": {"(ζ, 0, 0)": {"ζ = 0": [0, 0, 0, 28, 32, 119, 201, 207, 257, 273, 283, 284], "ζ = 1/8*": [14, 21, 31, 31, 43, 118, 205, 212, 262, 272, 281, 288], "ζ = 1/4*": [22, 34, 36, 44, 70, 117, 213, 227, 268, 271, 278, 293], "ζ = 3/8*": [23, 39, 39, 51, 90, 116, 220, 247, 261, 274, 279, 296], "ζ = 1/2": [22, 40, 42, 52, 99, 114, 223, 257, 263, 264, 281, 296]}, "(ζ, ζ, 0)": {"ζ = 0": [0, 0, 0, 28, 32, 119, 201, 207, 257, 273, 283, 284], "ζ = 1/8*": [20, 25, 31, 44, 50, 117, 215, 218, 262, 274, 279, 289], "ζ = 1/4*": [25, 34, 37, 57, 90, 117, 239, 242, 272, 275, 276, 293], "ζ = 3/8*": [19, 33, 36, 52, 117, 123, 255, 261, 270, 277, 279, 291], "ζ = 1/2": [13, 31, 31, 48, 127, 127, 257, 268, 268, 278, 281, 289]}, "(0, 0, ζ)": {"ζ = 0": [0, 0, 0, 28, 28, 121, 201, 201, 271, 273, 273, 284], "ζ = 1/8*": [10, 10, 25, 30, 30, 119, 204, 204, 271, 272, 272, 285], "ζ = 1/4*": [18, 18, 35, 35, 47, 114, 212, 212, 268, 268, 270, 285], "ζ = 3/8*": [22, 22, 41, 41, 66, 107, 220, 220, 263, 263, 270, 286], "ζ = 1/2": [23, 23, 43, 43, 74, 102, 224, 224, 261, 261, 270, 286]}}, "density_of_states": {"bin_width_cm-1": 20, "percent_of_modes": [1, 22, 11, 1, 3, 11, 1, 0, 0, 0, 2, 8, 10, 16, 15]}, "mean_frequency_cm-1": 162, "mean_frequency_by_element_cm-1": {"Hg": 56, "Cd": 98, "S": 246}, "debye_temperature_of_the_mean_frequency_K": 310, "widest_gap_cm-1": 74, "branch_groups": [{"branches": 6, "range_cm-1": [0, 127], "kinetic_energy_percent": {"Hg": 48, "Cd": 44}}, {"branches": 6, "range_cm-1": [201, 300], "kinetic_energy_percent": {"S": 92}}], "zero_point_energy_meV_per_atom": 30.0, "vibrational_free_energy_meV_per_atom": {"50 K": 28, "100 K": 20, "200 K": -6, "298 K": -43, "600 K": -199, "1000 K": -465}, "vibrational_entropy_J_per_K_mol_atoms": {"50 K": 9.7, "100 K": 18.5, "200 K": 31.6, "298 K": 40.6, "600 K": 57.4, "1000 K": 70.0}, "isochoric_heat_capacity_J_per_K_mol_atoms": {"50 K": 10.0, "100 K": 15.8, "200 K": 21.5, "298 K": 23.3, "600 K": 24.5, "1000 K": 24.8}, "isochoric_specific_heat_at_298_K_J_per_g_K": 0.247, "mean_on_site_force_constant_N_per_m": {"Hg": 69, "Cd": 96, "S": 122}, "rms_displacement_along_one_axis_at_298_K_Å": {"Hg": 0.187, "Cd": 0.146, "S": 0.134}, "rms_displacement_along_one_axis_at_0_K_Å": {"Hg": 0.049, "Cd": 0.048, "S": 0.054}, "rms_displacement_by_axis_at_298_K_Å": {"Hg": {"c": 0.197, "perpendicular to c": 0.182}, "Cd": {"c": 0.146, "perpendicular to c": 0.147}, "S": {"c": 0.131, "perpendicular to c": 0.135}}}, "ground_state": {"method": "r²SCAN+rVV10", "program": "dft", "energy_above_hull_meV_per_atom": 26, "magnetic_order": "none"}, "notes_on_the_results": {"notes": ["The optical frequencies at Γ are without the shift of the longitudinal modes, which takes none above the highest.", "The zone's boundary is listed only where a wave doubles the cell. The softest mode there has 94% of its kinetic energy on Hg, and moves the atoms mostly along c. Hg moves furthest."]}, "run_times": {"this_property": ["r²SCAN+rVV10 single point, 7 runs (4 atoms, 512 k-points): 12 to 27 s each on 4 vCPUs (AMD EPYC), summing to 2.7 min.", "r²SCAN+rVV10 single point, 21 runs: from 11 s (8 atoms, 256 k-points) to 32 s (16 atoms, 128 k-points) on 16 vCPUs (AMD EPYC), summing to 6.0 min.", "r²SCAN DFPT permittivity and Born charges with their ground state (4 atoms, 392 k-points, further k-points of its own for the field's response): 48 s on 4 vCPUs (AMD EPYC).", "phonopy, phonon spectrum and thermal properties from given force constants (4 atoms): 1 s on 4 vCPUs (AMD EPYC).", "phonopy, phonon density of states from given force constants (4 atoms): 2 s on 4 vCPUs (AMD EPYC).", "phonopy, phonon dispersion from given force constants (4 atoms): 1 s on 4 vCPUs (AMD EPYC).", "Together these used 1.8 vCPU-hours."]}}